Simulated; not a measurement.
{"property": "hyperfine couplings of a paramagnetic defect, as ESR and ENDOR would see them", "host": "zinc-blende InP", "formula": "InP", "defect": "Mo on a site of In", "symbol": "Mo_In", "charge": 0, "spin_S": "1/2", "method": "HSE06 in the plane-wave PAW program VASP 6.6.1 (a patched build), in a supercell at a fixed spin. The starting structure and the spin came from an earlier search over sites, shapes and spins, in r²SCAN and HSE06 in our DFT code.", "no_result": "Its calculation didn't finish. So it has no couplings here, which says nothing of the real defect's.", "run_times": ["an HSE06 relaxation and hyperfine couplings in VASP, with no result as it passed its time limit: 60,004 s on 32 vCPUs (Intel Xeon).", "a rough start in PBEsol or PBEsol+U and an HSE06 relaxation of the other state, in VASP (216 atoms): 20,924 s on 32 vCPUs (AMD EPYC)."]}